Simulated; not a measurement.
{"formula": "SrCa2MgNi", "space_group": "P4/mmm", "property": "magnetic moments under pressure", "method": {"name": "r²SCAN, from cells of slightly less and more volume with the shape and atoms relaxed, at 0 K", "program": "dft", "known_error": "In our tests of r²SCAN on three strongly magnetic metals, the net moment's fall with pressure was within 12% of the measured one in two of them, but three times too small in YFe₂, and in 29 crystals whose d ln m/d ln V was 1 or more, another meta-GGA found no magnetic order in half, and typically differed by a factor of two in the rest."}, "notes": ["The remaining notes are on the crystal's structure and ground state.", "r²SCAN can give a metal moments that are too large, or that the real one lacks, and can choose the wrong order."], "structure": {"cell": {"a": 5.467, "c": 5.29}, "sites": [["Sr", "1a", 0, 0, 0], ["Ca", "2e", 0, 0.5, 0.5], ["Mg", "1c", 0.5, 0.5, 0], ["Ni", "1d", 0.5, 0.5, 0.5]], "relaxed_in": "r²SCAN", "starting_structure": "a calculated one from the Alexandria database"}, "values": {"log_moment_slope_with_log_volume": 0.49, "hydrostatic_bulk_modulus_GPa": 27.5}, "ground_state": {"method": "r²SCAN", "program": "dft", "energy_above_hull_meV_per_atom": 97, "magnetic_order": "ferromagnetic"}, "notes_on_the_results": {"notes": ["With 2% less and more volume (steps of 0.02 in ln V), and the shape and atoms relaxed, in the same magnetic order, the pressure changes by +0.57 and −0.53 GPa, which is a bulk modulus of 27.5 GPa. Each 1% of volume changes a by 0.34% and c by 0.31%.", "The integral of the spin density's size, which is 0.28 μB per atom, changes by −0.87% when squeezed and by +1.08% when stretched, so d ln m/d ln V is 0.49. The net moment changes by +0.029 and −0.028 μB per formula unit."]}, "run_times": {"this_property": ["r²SCAN relaxation in a fixed cell, 7 runs (5 atoms, 588 k-points, spin-polarised, 1 step): 13 to 33 s each on 16 vCPUs (Intel Xeon), summing to 2.3 min."]}}